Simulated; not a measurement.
{"film": "amorphous SiOCN with 11% H", "guest": "Y", "method": "Plane-wave PAW DFT in our DFT code, at Γ, in fixed periodic cells with one added atom of the guest. Many starts were proposed by a learned potential, and r²SCAN found every structure here, with a cutoff of 330 eV, coarse grids and a held total spin. Energies are single points at those structures, with a free spin and the program's search for lower electronic states, in r²SCAN, r²SCAN+rVV10 and PBEsol at 570 eV, and in HSE06 and DD-PBE0 at 510 eV. (The cutoffs are smooth, and the program's warnings quote their upper ends, 10% higher.) Another method may prefer another site, spin or path than r²SCAN's. DD-PBE0 is PBE0 with 1/ε∞ of exact exchange, here 0.36. A full shell with a wide gap was tested for a magnetic state only in r²SCAN. There is no spin–orbit coupling, and no thermal or zero-point term. A cell's highest filled and lowest empty Kohn–Sham levels are given where they lie at the guest, shifted for its images, which can put them outside the gap.", "cells": "The film is modelled by 5 periodic cells, with no surface, which were chosen from 12 for a low energy and a wide gap. Each was built from chosen groups, with no dangling bond, by Wooten, Winer and Weaire's bond switching on our own rough springs, at a chosen 2.25 g/cm³, so its chemistry is assumed, and a deposited film has more defects. The learned potential PET-MAD-S 1.6 then relaxed each, with or without a brief anneal, and kept whichever of 40 or more local disturbances lowered it, and r²SCAN+rVV10 relaxed it to zero stress. This record uses 3 of them.", "check_against_measurements": "We found no measured energy of solution or charge level to check these against. Ten ions' bonds in silica, two silicate glasses and As₂Se₃ were a mean of 3.7% from those in X-ray absorption, and mostly too long, which missed our mark of 3%. The measured ions have compensating charges nearby, which these lack, and six are in a glass of another composition.", "known_errors": "Cells scatter by a median 0.14 eV, and in 10 trials another seed's first search moved the stablest energy by a mean of 0.15 eV (each about 6% of a typical one), and at worst by 0.65 eV. In cells four times as large, 9 energies at charge +1 moved by a mean of 0.02 eV (about 1%), 16 at +2 by 0.10 eV (2%), and 10 at higher charges by 0.25 eV (5%), and at worst by 0.53 eV. About a tenth of charged sites have a potential that is centred away from the guest, and can be further off. VASP's r²SCAN, at the same structures, differed from 21 energies of solution by a mean of 0.04 eV (1.5%). A search twice as hard found a site over 0.1 eV lower for 16 of 81 charges, and ended that much higher for 3. Real films have rarer and deeper sites, and other defects, than a few small cells do, and their density may differ.", "film_alone": {"atoms_in_a_cell": {"Si": 40, "O": 40, "N": 18, "C": 10, "H": 14}, "density_g_per_cm3": 2.35, "r²SCAN_permittivity_at_Γ_as_a_median_of_three_cells": {"static": 4.79, "optical": 2.75}, "gap_at_Γ_eV": {"r²SCAN": 4.75, "r²SCAN+rVV10": 4.66, "PBEsol": 4.15, "HSE06": 5.63, "DD-PBE0": 7.36}}, "definitions": "An energy of solution is that of moving one atom from its own crystal (hcp Y, relaxed in each semilocal method on a dense mesh), or from the vacuum, to the lowest site found in a cell. Any electrons go to or from the middle of that method's gap. A real contact sets another Fermi level, and each eV higher adds the charge × 1 eV, so a negative energy needn't mean that the metal dissolves. A charge is the whole cell's, and needn't be the guest's oxidation state. Its images are corrected by Kumagai and Oba's scheme. Charges from 0 to +3 were tried. A learned potential relaxed over 100 starts in a cell, in its voids and its bonds, and at each charge r²SCAN relaxed the lowest few and some others. In cell 3 r²SCAN also started from low sites found there for Al. In cell 1 r²SCAN also started from low sites found there for La. The guest replaces no atom, so a slow reaction with the film could end lower. A charge has values only if r²SCAN leaves no loose electron, hole or spin in the film in at least half of the cells, though the film's own bonds may take up or give a pair of electrons. A level under 0 or over the gap lies in a band. Two of the film's atoms count as bonded up to 0.33 Å over their covalent radii's sum, unless both are Si, Ge, B or P and they share two or more N, O or C neighbours. A bond is listed as broken or made only if their distance also changes by over 0.5 Å, and a metal's contacts with metals, Si or Ge aren't listed.", "stablest_charge_at_mid-gap": {"r²SCAN": "+1", "r²SCAN+rVV10": "+1", "PBEsol": "+1", "HSE06": "+1", "DD-PBE0": "+1"}, "its_mean_energy_of_solution_eV": {"from_its_crystal": {"r²SCAN": -1.73, "r²SCAN+rVV10": -1.92, "PBEsol": -1.55}, "from_the_free_atom": {"r²SCAN": -5.84, "r²SCAN+rVV10": -6.26, "PBEsol": -6.16, "HSE06": -5.68, "DD-PBE0": -5.73}}, "references'_moments_μB": {"the_free_atom": 1.0, "an_atom_of_its_crystal": {"r²SCAN": 0.7, "r²SCAN+rVV10": 0.6, "PBEsol": 0.0}}, "mean_charge_levels_over_the_valence_edge_eV": {"r²SCAN": {"+3/+1": 0.79, "+1/0": 3.31}, "r²SCAN+rVV10": {"+3/+1": 0.79, "+1/0": 3.31}, "PBEsol": {"+3/+1": 0.62, "+1/0": 3.16}, "HSE06": {"+3/+1": 1.48, "+1/0": 3.99}, "DD-PBE0": {"+3/+1": 2.52, "+1/0": 4.95}}, "methods_agree_on": {"the_stablest_charge": true, "the_sign_from_its_crystal": true, "the_sign_from_the_free_atom": true}, "by_charge": {"0": {"mean_from_its_crystal_eV": {"r²SCAN": -0.79, "r²SCAN+rVV10": -0.94, "PBEsol": -0.47}, "mean_from_the_free_atom_eV": {"r²SCAN": -4.91, "r²SCAN+rVV10": -5.28, "PBEsol": -5.08, "HSE06": -4.51, "DD-PBE0": -4.46}, "r²SCAN_lowest_sites": {"cell 1": {"from_its_crystal_eV": -1.18, "film's_bonds_changed": {"broken": {"Si–N": 1, "N–H": 1}, "made": {"Si–H": 1}}, "neighbours_Å": "N 2.24, N 2.28, O 2.28, O 2.96, O 3.15", "guest's_Bader_charge_e": 2.1, "cell's_moment_μB": 1.0, "guest's_Hirshfeld_moment_μB": 0.26, "atoms_within_3.6_Å_of_the_guest_xyz": "N 0.06 0.33 -2.21; N 0.59 -2.20 -0.11; O -2.21 -0.39 0.39; O 1.87 -1.21 1.95; Si -2.95 0.94 -0.58; O 0.13 0.21 3.14; Si 2.03 -2.36 0.74; O 2.65 -0.30 -1.95; O 0.93 2.93 1.25; Si -1.38 1.05 -2.86; O -1.46 -2.34 -1.93; Si -0.12 -3.11 -1.35; Si 1.51 0.05 -3.06; Si -2.94 -1.06 1.70"}, "cell 2": {"from_its_crystal_eV": -0.58, "film's_bonds_changed": {"broken": {"Si–O": 3}, "made": {"Si–Si": 1, "Si–O": 1}}, "neighbours_Å": "O 2.05, O 2.16, O 2.36, O 2.46, O 2.89, O 2.92", "guest's_Bader_charge_e": 2.28, "cell's_moment_μB": 1.0, "atoms_within_3.6_Å_of_the_guest_xyz": "O -1.69 -1.17 0.04; O 1.02 0.23 -1.89; O -1.01 1.51 -1.50; O -0.75 1.62 1.69; O 1.40 2.44 0.67; O -0.47 -1.00 2.71; Si 0.29 1.47 -2.59; Si 0.76 2.17 2.16; O 1.36 0.82 2.80; N 2.20 -1.47 1.85; Si 1.09 -0.76 3.09; Si -2.68 1.46 -1.69; Si -2.85 -2.11 0.63"}, "cell 3": {"from_its_crystal_eV": -0.62, "film's_bonds_changed": {"broken": {"Si–O": 3}}, "neighbours_Å": "O 2.08, O 2.08, O 2.17, O 2.46, Si 3.15", "guest's_Bader_charge_e": 2.2, "cell's_moment_μB": 1.0, "guest's_Hirshfeld_moment_μB": 0.17, "highest_filled_level": {"over_the_film's_valence_edge_eV": 0.9, "share_on_the_guest": 0.12}, "lowest_empty_level": {"over_the_film's_valence_edge_eV": 2.79, "share_on_the_guest": 0.05}, "atoms_within_3.6_Å_of_the_guest_xyz": "O -1.92 0.78 -0.13; O -0.09 -0.84 1.90; O 0.36 1.90 -0.97; O 1.98 1.22 0.81; Si 1.55 2.54 -0.17; Si 0.41 -2.85 -1.29; H -1.57 2.77 0.74; Si -2.80 0.96 -1.43; O -2.78 -1.49 0.97; O -2.14 -0.09 -2.60; H -0.67 -1.51 -3.04; Si -0.08 -2.20 2.72; N 3.12 -1.21 1.03"}}}, "+1": {"mean_from_its_crystal_eV": {"r²SCAN": -1.73, "r²SCAN+rVV10": -1.92, "PBEsol": -1.55}, "mean_from_the_free_atom_eV": {"r²SCAN": -5.84, "r²SCAN+rVV10": -6.26, "PBEsol": -6.16, "HSE06": -5.68, "DD-PBE0": -5.73}, "r²SCAN_lowest_sites": {"cell 1": {"from_its_crystal_eV": -2.23, "charge_correction_in_that_eV": 0.41, "film's_bonds_changed": {"broken": {"Si–N": 1, "N–H": 1}, "made": {"Si–H": 1}}, "neighbours_Å": "N 2.19, N 2.25, O 2.38, O 2.66, O 3.05, O 3.08", "guest's_Bader_charge_e": 2.24, "cell's_moment_μB": 0, "lowest_empty_level": {"over_the_film's_valence_edge_eV": 3.67, "share_on_the_guest": 0.66}, "atoms_within_3.6_Å_of_the_guest_xyz": "N 0.40 -2.14 -0.21; N -0.19 0.43 -2.20; O -2.37 -0.02 0.23; O 1.62 -1.07 1.82; Si 1.85 -2.30 0.67; O 2.34 -0.24 -1.94; O -0.06 0.36 3.06; Si 1.26 0.15 -3.11; O 0.71 3.06 1.24; Si -0.35 -3.04 -1.46; O -1.69 -2.25 -2.02; Si -1.60 1.12 -2.94; Si -3.10 -0.81 1.56"}, "cell 2": {"from_its_crystal_eV": -1.49, "charge_correction_in_that_eV": 0.43, "film's_bonds_changed": {"broken": {"Si–O": 3}, "made": {"Si–Si": 1, "Si–O": 1}}, "neighbours_Å": "O 2.05, O 2.16, O 2.37, O 2.48, O 2.92, O 2.92", "guest's_Bader_charge_e": 2.29, "cell's_moment_μB": 0, "atoms_within_3.6_Å_of_the_guest_xyz": "O -1.68 -1.17 0.05; O 0.97 0.21 -1.92; O -1.00 1.57 -1.47; O -0.74 1.64 1.71; O 1.42 2.45 0.70; O -0.46 -0.98 2.71; Si 0.27 1.48 -2.59; Si 0.77 2.19 2.19; O 1.37 0.84 2.84; N 2.24 -1.44 1.89; Si 1.11 -0.74 3.11; Si -2.66 1.52 -1.66; Si -2.85 -2.10 0.64"}, "cell 3": {"from_its_crystal_eV": -1.46, "charge_correction_in_that_eV": 0.36, "film's_bonds_changed": {"broken": {"Si–O": 1}}, "neighbours_Å": "O 2.02, O 2.24, N 2.41, O 2.46, O 2.48, N 2.64, N 2.66", "guest's_Bader_charge_e": 2.22, "cell's_moment_μB": 0, "highest_filled_level": {"over_the_film's_valence_edge_eV": 1.04, "share_on_the_guest": 0.01}, "atoms_within_3.6_Å_of_the_guest_xyz": "O -1.51 -1.28 -0.38; O 1.41 -1.51 -0.84; N -0.64 0.91 -2.14; O -0.68 -0.78 2.24; O 0.78 1.88 1.43; N 2.53 0.13 0.73; N -1.68 1.57 1.33; H 0.14 1.57 -2.26; Si 2.08 1.06 2.05; H 3.07 0.59 0.00; Si -1.85 0.34 2.55; Si 2.66 -1.71 0.48; N 1.45 -2.26 1.75; Si 0.72 -1.35 2.95; Si -0.51 2.87 1.61; Si -1.72 -2.85 -0.59; Si 1.07 -2.51 -2.10; Si -0.51 -0.33 -3.47; O 1.60 0.01 3.19; Si -2.13 2.02 -2.08"}}}, "+2": {"mean_from_its_crystal_eV": {"r²SCAN": 0.13, "r²SCAN+rVV10": -0.15, "PBEsol": 0.33}, "mean_from_the_free_atom_eV": {"r²SCAN": -3.98, "r²SCAN+rVV10": -4.49, "PBEsol": -4.28, "HSE06": -3.96, "DD-PBE0": -4.22}, "r²SCAN_lowest_sites": {"cell 1": {"from_its_crystal_eV": 0.76, "charge_correction_in_that_eV": 1.42, "film's_bonds_changed": "none", "neighbours_Å": "O 2.39, O 2.45, O 2.56, O 2.64, N 2.68, N 3.14", "guest's_Bader_charge_e": 1.76, "cell's_moment_μB": 1.0, "guest's_Hirshfeld_moment_μB": 0.73, "highest_filled_level": {"over_the_film's_valence_edge_eV": 1.91, "share_on_the_guest": 0.68}, "lowest_empty_level": {"over_the_film's_valence_edge_eV": 3.09, "share_on_the_guest": 0.63}, "atoms_within_3.6_Å_of_the_guest_xyz": "O -0.19 -0.36 2.36; O 0.59 2.31 0.55; O 1.51 -1.71 1.16; O -2.49 -0.75 -0.45; N 0.05 -2.56 -0.78; H -0.72 -2.86 -0.19; N -0.29 -0.69 -3.05; Si 1.03 -1.52 2.73; O 2.96 1.37 0.50; Si 1.62 -2.87 -0.04; O -1.21 3.07 -0.93; Si -0.39 -2.41 -2.47; Si 2.09 2.54 1.21"}, "cell 2": {"from_its_crystal_eV": -0.04, "charge_correction_in_that_eV": 1.39, "film's_bonds_changed": "none", "neighbours_Å": "O 2.50, O 2.52, O 2.55, O 2.62, O 2.62, O 2.64, O 2.65, O 2.73", "guest's_Bader_charge_e": 1.76, "cell's_moment_μB": 1.0, "guest's_Hirshfeld_moment_μB": 0.73, "highest_filled_level": {"over_the_film's_valence_edge_eV": 1.66, "share_on_the_guest": 0.68}, "atoms_within_3.6_Å_of_the_guest_xyz": "O -0.87 1.99 1.25; O 2.47 -0.44 -0.27; O 0.30 -2.49 -0.44; O -2.00 -1.05 -1.33; O -2.01 1.36 -0.99; O 0.42 -0.93 -2.43; O 1.36 -1.39 1.79; O 1.95 1.04 1.61; Si 2.63 -0.44 1.39; Si -2.29 2.26 0.35; Si 0.21 -2.52 -2.09; Si -2.66 0.27 -2.06"}, "cell 3": {"from_its_crystal_eV": -0.32, "charge_correction_in_that_eV": 1.34, "film's_bonds_changed": {"broken": {"Si–O": 1}}, "neighbours_Å": "O 1.99, N 2.36, O 2.36, O 2.45, O 2.49, N 2.57, N 2.80", "guest's_Bader_charge_e": 2.22, "cell's_moment_μB": 1.0, "guest's_Hirshfeld_moment_μB": 0.01, "highest_filled_level": {"over_the_film's_valence_edge_eV": -0.86, "share_on_the_guest": 0.0}, "lowest_empty_level": {"over_the_film's_valence_edge_eV": 1.68, "share_on_the_guest": 0.02}, "atoms_within_3.6_Å_of_the_guest_xyz": "O -1.42 -1.35 -0.37; N -0.57 0.86 -2.12; O 1.54 -1.61 -0.78; O 0.87 1.79 1.42; O -0.60 -0.84 2.27; N -1.59 1.50 1.35; H 0.21 1.52 -2.26; N 2.68 0.04 0.79; Si 2.54 -1.71 0.57; Si -1.78 0.27 2.59; Si 2.17 1.01 2.10; H 3.19 0.49 0.04; Si -0.41 2.80 1.63; N 1.53 -2.30 1.83; Si -1.65 -2.92 -0.57; Si 0.77 -1.38 3.03; Si -0.44 -0.39 -3.45; Si -2.06 1.97 -2.06; Si 1.14 -2.60 -2.09"}}}, "+3": {"mean_from_its_crystal_eV": {"r²SCAN": 1.44, "r²SCAN+rVV10": 1.15, "PBEsol": 1.36}, "mean_from_the_free_atom_eV": {"r²SCAN": -2.67, "r²SCAN+rVV10": -3.19, "PBEsol": -3.26, "HSE06": -3.01, "DD-PBE0": -3.4}, "r²SCAN_lowest_sites": {"cell 1": {"from_its_crystal_eV": 1.54, "charge_correction_in_that_eV": 2.99, "film's_bonds_changed": {"broken": {"Si–O": 1, "Si–N": 1}, "made": {"Si–N": 1, "Si–O": 1}}, "neighbours_Å": "O 1.98, O 2.31, O 2.32, O 2.36, O 2.45", "guest's_Bader_charge_e": 2.31, "cell's_moment_μB": 0, "lowest_empty_level": {"over_the_film's_valence_edge_eV": 2.01, "share_on_the_guest": 0.56}, "atoms_within_3.6_Å_of_the_guest_xyz": "O 0.95 -0.64 1.62; O 0.14 2.21 0.64; O -0.83 -1.94 -0.96; O 1.21 1.45 -1.42; O -2.42 -0.38 0.14; Si 0.30 2.77 -0.93; Si -2.26 -2.03 -0.09; O -1.17 2.50 -1.51; N -1.94 -0.08 2.67; Si 1.38 -1.24 3.06"}, "cell 2": {"from_its_crystal_eV": 0.99, "charge_correction_in_that_eV": 3.1, "film's_bonds_changed": "none", "neighbours_Å": "O 2.37, O 2.37, O 2.47, O 2.52, O 2.53, O 2.57, O 2.61, O 2.78", "guest's_Bader_charge_e": 2.4, "cell's_moment_μB": 0, "lowest_empty_level": {"over_the_film's_valence_edge_eV": 0.77, "share_on_the_guest": 0.72}, "atoms_within_3.6_Å_of_the_guest_xyz": "O 0.23 -2.33 -0.38; O 2.35 -0.23 -0.24; O 0.39 -0.76 -2.32; O 1.27 -1.24 1.78; O -2.01 -0.92 -1.23; O -1.91 1.45 -0.92; O -0.88 2.08 1.31; O 1.88 1.19 1.67; Si 2.58 -0.27 1.44; Si 0.16 -2.38 -2.05; Si -2.28 2.37 0.40; Si -2.67 0.41 -1.99"}, "cell 3": {"from_its_crystal_eV": 1.79, "charge_correction_in_that_eV": 3.14, "film's_bonds_changed": "none", "neighbours_Å": "O 2.25, O 2.26, O 2.27, O 2.28, N 2.45, C 2.82", "guest's_Bader_charge_e": 2.29, "cell's_moment_μB": 0, "lowest_empty_level": {"over_the_film's_valence_edge_eV": 1.28, "share_on_the_guest": 0.58}, "atoms_within_3.6_Å_of_the_guest_xyz": "O 0.82 -0.61 2.00; O -1.63 -1.48 -0.50; O 1.70 1.33 0.70; O -2.08 0.87 -0.31; N 1.52 -0.92 -1.69; C 0.01 2.55 -1.21; Si 1.97 0.63 2.22; Si -2.78 -0.44 -1.17; Si 1.86 2.36 -0.66; H 0.01 2.22 -2.26; Si -1.88 2.52 -0.70; Si -0.99 -2.69 -1.48; Si 2.10 -2.45 -0.97; O -0.76 -1.79 -2.79; O -0.27 -2.99 1.81; O 2.62 -2.37 0.53; Si 0.64 -2.10 2.85"}}}}, "doubts": ["Some of these results are doubtful; see the notes after them."], "notes_on_the_results": {"doubts": ["At charge 0 in cell 2, in r²SCAN, r²SCAN+rVV10, PBEsol and HSE06, an electron lies in the film, away from the guest.", "At charge 0 in cell 2, in DD-PBE0, much of the spin lies in the film, away from the guest.", "At charge +1, the cells' sites rank quite differently in PBEsol than in r²SCAN, so the mean there is probably too high, and its levels unsure.", "At charge +3 in cell 1, the film ends 0.07 eV lower in r²SCAN once the guest is taken out again, and that gain isn't counted."]}, "run_times": ["the guest's starting places, by geometry alone, 3 runs: 35 to 36 s each on 4 vCPUs (Intel Xeon).", "relaxations with a learned potential, and not DFT, 24 runs (123 atoms): 5 to 38 s each on one shared H100.", "relaxations at each charge, in r²SCAN at the searches' cutoff, in our DFT code, 3 runs (123 atoms): 129 to 183 s each on one H100.", "relaxations at each charge, in r²SCAN at the searches' cutoff, in our DFT code, 9 runs (123 atoms): 27 to 433 s each on 4 vCPUs (AMD EPYC, AMD EPYC 9755, Intel Xeon).", "relaxations of the film with the guest taken out, in r²SCAN at the searches' cutoff, in our DFT code, 5 runs (122 atoms): 234 to 523 s each on 4 vCPUs (AMD EPYC 9755, Intel Xeon).", "single points in r²SCAN, with the search for lower states, in our DFT code, 5 runs (122 atoms): 94 to 411 s each on 8 vCPUs (AMD EPYC 9755).", "single points in r²SCAN, then r²SCAN+rVV10, then PBEsol, with the search for lower states, in our DFT code, 15 runs (122 to 123 atoms): 45 to 461 s each on 8 vCPUs (AMD EPYC, AMD EPYC 9755, Intel Xeon).", "single points in HSE06, then DD-PBE0, with the search for lower states, in our DFT code, 3 runs (122 atoms): 16 to 19 s each on one H200.", "single points in HSE06, then DD-PBE0, with the search for lower states, in our DFT code, 12 runs (123 atoms): 15 to 51 s each on one H100.", "the free atom in r²SCAN, in our DFT code (1 atoms): 145 s on 8 vCPUs (AMD EPYC).", "the free atom in r²SCAN+rVV10, in our DFT code (1 atoms): 207 s on 8 vCPUs (AMD EPYC).", "the free atom in PBEsol, in our DFT code (1 atoms): 84 s on 8 vCPUs (AMD EPYC).", "the free atom in HSE06, in our DFT code (1 atoms): 171 s on 8 vCPUs (AMD EPYC).", "the free atom in DD-PBE0, in our DFT code (1 atoms): 316 s on 8 vCPUs (Intel Xeon).", "the guest's own crystal, relaxed in r²SCAN, in our DFT code (2 atoms): 64 s on 8 vCPUs (AMD EPYC).", "the guest's own crystal, relaxed in r²SCAN+rVV10, in our DFT code (2 atoms): 63 s on 8 vCPUs (AMD EPYC).", "the guest's own crystal, relaxed in PBEsol, in our DFT code (2 atoms): 26 s on 8 vCPUs (AMD EPYC)."]}